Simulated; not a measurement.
{"film": "amorphous Sn–Zn oxide (Sn:Zn = 1:2)", "defect": "one added H", "series": "Added H atoms in amorphous Sn–Zn oxide (Sn:Zn = 1:2), from site to site", "method": "Plane-wave PAW DFT in our DFT code, at the one k-point (¼, ¼, ¼) and at the film's own fixed lattice. r²SCAN found the structures, with the middle of a smooth cutoff at 330 eV in the searches and then at 540 eV. HSE06, DD-PBE0 and HISS are single points at those structures, at 510 eV. DD-PBE0 has 1/ε∞ = 0.269 of exact exchange, by the film's calculated ε∞, and HISS is a double range-separated hybrid. An even number of electrons was relaxed without spin, and then tested for a lower magnetic state in r²SCAN, but in the hybrids only at saddles with a narrow gap. \"HSE06, relaxed\" is no single point, but has each structure converged again in HSE06. At each charge DFT relaxed starting structures about the site, and for a full shell that stayed there a learned potential proposed more. The lowest form at the site was taken, which needn't be the lowest in the cell. Where hops were searched, it then settled, step by step, into any lower minimum that it reaches with its electrons kept, either over less than 0.2 eV or, if that minimum is no hop away, by a way no higher than its lowest hop. Values are for the settled form unless they say otherwise. H was searched throughout one sphere, of radius 3.5 Å about an O, so its forms lie at different places. At +1 it's a hydroxyl. At −1 it was searched as H⁻ on metal, and separately as a hydroxyl beside two electrons that metals trap within 4.2 Å of the H, and a level takes the lower of those in each method unless it says otherwise. That second search mostly began by drawing two metals together as the O between them made way, or by making room for a lone pair on any Sn, Sb or Ge. It had no learned potential, hops or settling, so how fast its form arises is unknown, and charge 0 wasn't started from it. A formation energy has the Fermi level at the conduction edge, counts O from ½O₂ and H from ½H₂ at rest, and has Kumagai and Oba's correction for a charge's images. A level (q/q′) is the Fermi level at which those charges tie. Levels are counted from the same method's conduction edge in the perfect cell, with its atoms at rest, so a negative one is in the gap and a positive one in the band. That edge is at Γ, from a 2×2×2 mesh. Electrons that spread over more than a quarter of the atoms are the band's, and give no value. Atoms' shares and charges, lengths and harmonic wavenumbers are r²SCAN's. A free energy adds the ideal gas and three modes for each atom that comes or goes, and no other change in the film's vibrations or edges. To see whether the glass itself had relaxed, each full shell's form was undone, with any missing O put back in the best of up to 25 holes. A form one hop away wasn't, and may include such a gain. It's the end of one of the lowest few hops, and others may end lower. A metal counts as bonded to O and to H within 2.6 and 2.35 Å for Sn and 2.5 and 2.25 Å for Zn. A bond to O is broken or made if it passes that by 0.15 Å on both sides. Coordinates are in Å from the O, the vacant site, the H or the middle of two H.", "film's_making": "The film is modelled by 6 cubic and periodic cells of 154 atoms, with no surface and no hydrogen of their own. They're fully oxidised (Sn at +4, Zn at +2), so no cation dopes them, and they have no carriers. A learned potential cooled each from a melt, at 30 K/ps from 1,900 to 700 K, at no pressure. Its cations began mixed at random, and cells so small can't show whether they would separate. 1 more of this film's cells was dropped for beginning to crystallise. r²SCAN relaxed the cells to zero pressure, though a cube keeps a shear stress, mostly of 1 to 2 GPa, and aged them: it put a vacancy (neutral, and +2) or a proton at each O, or a hydride beside each metal atom, relaxed, undid that and relaxed again, and kept forms that were over 0.04 eV lower with no O–O or metal–metal bond. A wider search can still find lower ones. A sputtered or ALD film isn't made so, and its structure may differ.", "known_errors": "A random sample of defects was repeated, across some tens of amorphous oxides of In or Sn with various other cations. At the same structures, 34 r²SCAN levels differed in VASP by 0.03 eV, and 70 formation energies by 0.05 (root mean squares; 2 and 4% of the gap). From each method's conduction edge, 136 levels lay on average 0.53 eV higher in r²SCAN than in the RPA with G₀W₀'s edge, and 0.38 higher in HSE06 (20 and 14% of G₀W₀'s gap). DD-PBE0's and HISS's differed from the RPA's by 2 and 4% of it (root mean squares), though their gaps are 19 and 23% wider. None of those was a one-electron level, or that of a hydroxyl's own search. At 16 sites in ten oxides with other cations than In, Ga and Zn, about 50% more starts were added to r²SCAN's search for a hydroxyl at −1. Fourteen kept their energy within 0.05 eV. One came out 0.09 eV higher, and one 0.74 lower, which lowers its level by about a third of r²SCAN's gap. The following tests are of the same methods in amorphous In–Ga–Zn oxides. At 34 sites r²SCAN's search was repeated with twice the effort and another seed. Of their 60 forms, 49 kept their energy within 0.05 eV. Seven came out lower, by up to 0.4 eV (about 30% of r²SCAN's gap), and four higher, by up to 0.75. Forms in five compositions were relaxed again in cells eight times as large, in r²SCAN at the lower cutoff and with no new search. Some bare vacancies then gave their electrons to the band, and fell by 0.4 to 1.5 eV (30% of r²SCAN's gap or more), so the small cell can hold forms that a film wouldn't. They were all three neutral ones whose filled level lay within 0.3 eV of the conduction edge, three of 13 from there to 0.7, and seven of nine at +1 within 0.6, but none of 13 deeper forms. With electrons kept at the defect, 39 levels moved by 0.05 eV (root mean square; 4% of that gap), and 81 formation energies by 0.06, but 20 others, in which more than five atoms move over 0.5 Å, by 0.18 (15%). Those tests were made before the hydroxyl was searched at −1. With about twice the starts its energy stayed within 0.05 eV at 17 of 24 sites, fell at six, by up to 0.3 eV (about 25% of r²SCAN's gap), and rose at one, by 0.4. A site then also starts from the whole cell's other minima, which lowered about one in eight, by a median of 0.3 eV and up to 1.2. Others may be missed by as much. In cells eight times as large, 20 forms with two electrons trapped beside one H were relaxed again too. Five of the nine whose filled level lay over r²SCAN's conduction edge or within 0.3 eV of it gave them to the band, but none of 11 deeper ones. With their electrons kept, their levels moved by 0.05 eV (root mean square; 3% of r²SCAN's gap). With the hydroxyl, 13 r²SCAN levels differed in VASP by 0.02 eV (2% of the gap), and 11 lay on average 0.57 eV over the RPA's, HSE06's 0.36 over, DD-PBE0's 0.04 under and HISS's 0.06 over (19, 12, 1 and 2% of G₀W₀'s gap). The correction for images puts its whole charge at the H, which by a model of two point charges lowers its level by about 0.02 eV.", "lab_check": "Nothing that this method gives for defects in this film has been checked against measurements. Against six measured amorphous oxides with Sn or Mg, HSE06's gaps were on average 31% too narrow, and HISS's and DD-PBE0's 12 and 15% off (root mean squares). What follows is of the same method in oxides of In, Ga and Zn alone. We found no measured thermodynamic level or formation energy of this defect in an amorphous film, so those and their trends with composition are unchecked. r²SCAN and HSE06 make H a shallow donor in crystalline ZnO, In₂O₃ and β-Ga₂O₃, as H or muonium is observed to be, while DD-PBE0 and HISS put its (+1/−1) level 0.3 eV under β-Ga₂O₃'s conduction edge. In dense amorphous InGaZnO₄ each method makes the lowest H⁺ stabler than the lowest H⁻ up to the conduction edge, in all eight cells, and in HSE06 no neutral atom was stable at any of 58 sites, as measured carriers and muons imply. A hydroxyl beside two trapped electrons, which was searched after that check, is stabler than the cell's lowest H⁺ at the edge in one of them in DD-PBE0 and HISS, and in none in r²SCAN or HSE06. With no bar set, H⁻'s filled level there (at the 50 or so sites where it stood out from the valence band) was on average 27% shallower in HSE06 than a measured state that grows with H but may be OH's, and 3 to 6% deeper in HISS and DD-PBE0. Five of hydrogen's harmonic wavenumbers in crystalline ZnO and In₂O₃ were 5.3% from measured ones in r²SCAN (root mean square, with the stretches' anharmonicity taken out), which just misses our bar of 5%. HSE06's gap of amorphous InGaZnO₄ is 21% under measured ones, and DD-PBE0's and HISS's are 8 to 9% over.", "cell": {"atoms": "Sn22 Zn44 O88", "side_Å": 12.39, "film's_density_g/cm³": 5.98}, "site": "cell 2, site 92, an O that was chosen at random, apart from its cell's others", "cell's_gap_eV": {"r²SCAN": 1.32, "HSE06": 2.46, "DD-PBE0": 3.35, "HISS": 3.39, "HSE06, relaxed": 2.54}, "calculated_static_permittivity_in_the_correction": 14.5, "charges": [{"charge": "+1", "starting_structures": "61, of which 8 went to another place or bonding", "hydrogen_is": "a hydroxyl", "hydrogen": [{"nearest_O_Å": 0.982, "next_O_Å": 1.93, "between_those_O_Å": 2.85, "nearest_O's_metals": "Sn at 2.07 Å (6 O), Sn at 2.14 Å (6 O), Zn at 2.40 Å (6 O)", "Bader_charge_e": 0.63}], "from_the_chosen_site_Å": 2.91, "film's_change": {"furthest_move": "O by 0.62 Å", "move_over_0.5_Å": "1 O and 1 Zn", "bonds_made": "2 Zn–O"}, "atoms_within_3.5_Å_xyz": "H 0.00 0.00 0.00; O 0.53 0.76 0.32; O -1.32 -0.88 -1.09; O 0.77 -2.16 0.24; Sn -0.91 2.30 0.69; O -2.20 0.77 1.09; Zn 1.00 1.53 -1.91; Zn 2.08 -1.36 -0.98; Sn 1.56 0.75 2.12; Sn -1.23 -2.54 0.02; O -0.68 2.42 -1.33; O 0.26 -0.74 2.86; O 2.58 0.44 -1.41; Zn -3.03 0.15 -0.56; Zn -1.74 -0.37 2.57; O 2.75 -0.80 1.55; O -0.05 0.19 -3.34; O 0.10 2.15 2.58; O -1.76 -2.26 1.98", "H's_wavenumbers_cm⁻¹": [3421, 890, 827], "formation_energy_eV": {"r²SCAN": -0.92, "HSE06": -0.82, "DD-PBE0": -0.47, "HISS": -0.65, "HSE06, relaxed": -0.75}, "of_which_the_images'_correction_in_r²SCAN_eV": 0.1, "to_add_for_a_free_energy_eV": {"for its H, against 0.05 bar of H₂": {"100 °C": 0.44}}}, {"charge": "0", "searched_without": "any start from the hydroxyl beside trapped electrons, which with one electron may be a form too, and the lowest", "starting_structures": "2, of which 2 gave electrons to the conduction band", "no_form": "r²SCAN found none here, and the hybrids weren't tried."}, {"charge": "−1", "searched_as": "H⁻ on metal", "starting_structures": "45, of which 16 went to another place or bonding and 9 gave electrons to the conduction band", "hydrogen_is": "H on metal", "hydrogen": [{"nearest_O_Å": 2.227, "its_metals": "Sn at 1.72 Å (5 O), Zn at 1.78 Å (4 O)", "Bader_charge_e": -0.39}], "from_the_chosen_site_Å": 3.73, "film's_change": {"furthest_move": "O by 1.23 Å", "move_over_0.5_Å": "5 O and 1 Zn", "bonds_broken": "1 Sn–O and 1 Zn–O", "bonds_made": "1 Sn–O and 2 Zn–O"}, "atoms_within_3.5_Å_xyz": "H 0.00 0.00 0.00; Sn -0.55 0.44 -1.57; Zn 1.54 -0.32 0.83; O 1.06 1.59 1.14; O 0.83 -2.15 0.53; O -1.80 -1.22 -1.25; O -1.54 2.07 -0.60; Zn -0.12 -2.49 -1.13; O 0.78 -1.10 -2.40; Zn -0.24 -1.83 2.25; O 2.82 0.56 -0.74; O 0.74 1.95 -2.16; Sn -0.72 2.73 1.25; Sn 2.01 2.48 -0.60; Zn -2.88 -1.47 0.34; O -2.07 -1.35 2.21; O -1.59 1.60 2.61", "H's_wavenumbers_cm⁻¹": [1938, 845, 759], "highest_filled_Kohn–Sham_level_with_over_8%_on_H,_where_near_or_over_the_valence_edge_eV": {"HSE06": -2.26, "DD-PBE0": -3.13, "HISS": -3.12, "HSE06, relaxed": -2.32}, "formation_energy_eV": {"r²SCAN": 1.6, "HSE06": 1.43, "DD-PBE0": 1.04, "HISS": 0.99, "HSE06, relaxed": 1.39}, "of_which_the_images'_correction_in_r²SCAN_eV": 0.09, "a_lower_form_one_hop_away": {"hop": "from H on metal to a hydroxyl", "barrier_in_r²SCAN_eV": 0.59, "formation_energy_eV": {"r²SCAN": 1.1, "HSE06": 0.88, "DD-PBE0": 0.52, "HISS": 0.65, "HSE06, relaxed": 0.83}}}, {"charge": "−1", "searched_as": "a hydroxyl beside two trapped electrons", "starting_structures": "130, of which 26 went to another place or bonding, 35 gave electrons to the conduction band and 8 trapped their charge elsewhere in the film", "hydrogen_is": "a hydroxyl", "hydrogen": [{"nearest_O_Å": 0.976, "next_O_Å": 2.05, "between_those_O_Å": 2.92, "nearest_O's_metals": "Zn at 2.06 Å (4 O), Zn at 2.09 Å (4 O), Sn at 2.41 Å (4 O)", "Bader_charge_e": 0.6}], "trapped_electrons": {"of_the_highest_filled_level": "Sn with 4 O has 33% (and gains 0.97 e)"}, "from_the_chosen_site_Å": 3.2, "film's_change": {"furthest_move": "Zn by 1.94 Å", "move_over_0.5_Å": "3 Zn and 1 Sn", "bonds_broken": "1 Sn–O and 5 Zn–O", "bonds_made": "1 Sn–O and 4 Zn–O"}, "atoms_within_3.5_Å_xyz": "H 0.00 0.00 0.00; O -0.60 -0.28 -0.72; O 1.68 1.05 0.52; O -0.74 -0.80 2.27; Zn 0.35 -0.11 -2.53; Sn -1.28 1.98 -1.21; Zn -2.35 -1.23 -0.10; O 1.68 -2.12 0.21; O -1.29 2.30 0.95; Zn -1.85 0.84 2.02; Sn 2.83 -0.49 -0.23; Zn 0.43 -2.40 1.65; O 2.34 -0.47 -2.24; O -3.40 0.33 0.47; Zn 0.92 -2.95 -1.56", "H's_wavenumbers_cm⁻¹": [3548, 944, 783], "trapped_electrons'_Kohn–Sham_level_eV": {"r²SCAN": -0.25, "HSE06": -0.84, "DD-PBE0": -1.63, "HISS": -1.34}, "formation_energy_eV": {"r²SCAN": 0.5, "HSE06": 0.28, "DD-PBE0": -0.09, "HISS": 0.03}, "of_which_the_images'_correction_in_r²SCAN_eV": 0.08, "to_add_for_a_free_energy_eV": {"for its H, against 0.05 bar of H₂": {"100 °C": 0.44}}, "relaxed_at_+1,_in_r²SCAN_at_the_lower_cutoff": {"over_the_form_given_at_+1_eV": 0.1, "film's_furthest_atom_from_its_first_place_Å": 2.04}}], "level_(+1/−1)_from_the_conduction_edge_eV": {"r²SCAN": 0.71, "HSE06": 0.55, "DD-PBE0": 0.19, "HISS": 0.34}, "that_level_with_each_form_at_−1_eV": {"searched as H⁻ on metal": {"r²SCAN": 1.26, "HSE06": 1.12, "DD-PBE0": 0.76, "HISS": 0.82, "HSE06, relaxed": 1.07}, "searched as a hydroxyl beside two trapped electrons": {"r²SCAN": 0.71, "HSE06": 0.55, "DD-PBE0": 0.19, "HISS": 0.34}}, "that_level_with_the_lower_forms_one_hop_away_eV": {"r²SCAN": 0.71, "HSE06": 0.55, "DD-PBE0": 0.19, "HISS": 0.34}, "stable_charge_at_the_conduction_edge,_before_any_hop": {"r²SCAN": "+1", "HSE06": "+1", "DD-PBE0": "+1", "HISS": "+1"}, "those_methods_agree_on_it": true, "notes": ["In the first form at −1, it settled outside the places or the bonding that were searched, and the values are for where it went.", "In the second form at −1, in r²SCAN, the highest filled level lies over the conduction edge or within 0.3 eV of it, so in a larger cell the band may take its electrons.", "In the second form at −1, relaxing in HSE06 led to another structure, with a move of 0.5 Å, so that has no value.", "In the second form at −1, the film doesn't go back once the defect is undone, but in r²SCAN stays 0.22 eV over where it began."], "note_on_the_runs": "A run of rough relaxations has up to four, with the time of all and the steps of the longest.", "run_times": ["rough r²SCAN relaxations of a search, in our DFT code, 69 runs (154 to 155 atoms): 87 to 3,436 s each on 4 vCPUs (AMD EPYC, AMD EPYC 9755, Intel Xeon).", "relaxations with a learned potential, and not DFT, 2 runs (155 atoms): 6 to 7 s each on one shared H100.", "r²SCAN relaxation and single point, in our DFT code, 7 runs (154 to 155 atoms): 137 to 434 s each on 8 vCPUs (AMD EPYC, Intel Xeon).", "single points in HSE06, DD-PBE0, HISS, with the search for lower states, in our DFT code, 4 runs (154 to 155 atoms): 35 to 43 s each on one H100.", "HSE06 relaxation and single point, in our DFT code, 4 runs (154 to 155 atoms): 20 to 23 s each on one H100.", "r²SCAN force constants by finite differences, in our DFT code, 3 runs (155 atoms): 499 to 680 s each on 8 vCPUs (AMD EPYC, Intel Xeon).", "the molecule H₂ in each method, in our DFT code (2 atoms): 237 s on 8 vCPUs (Intel Xeon).", "single points in r²SCAN, HSE06, DD-PBE0, HISS, with the search for lower states, in our DFT code (154 atoms): 101 s on one H100.", "single points in HSE06, with the search for lower states, in our DFT code (154 atoms): 34 s on one H100."]}